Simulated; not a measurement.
{"material": "amorphous Si₅₃Mg₂₈K₁₃Zn₆ oxide", "family": "silicate glasses and oxynitrides", "design": {"base": "Si", "second": "Zn", "second_percent": 6, "third": "K", "third_percent": 13, "fourth": "Mg", "fourth_percent": 28, "nitrogen": 0}, "nominal_atomic_percent": {"K": 5.27, "Mg": 11.36, "O": 59.43, "Si": 21.5, "Zn": 2.43}, "method": "The learned potential PET-MAD-S 1.6 cooled 6 melts of about 100 atoms (starting temperature 3600 to 4200 K) at 79 to 93 K/ps, with its pressure corrected to DFT's, to 45% of their starting temperature, and then to 300 K in a few ps. r²SCAN+rVV10 then relaxed each glass's atoms and volume at 0 K. Springs kept the hot anions from pairing. So fast a quench leaves more disorder than a real glass has, and the composition may really crystallise or unmix. VASP then calculated the cells in r²SCAN+rVV10 at one k-point, without spin. A cell counts as relaxed if no force is over 0.15 eV/Å. A learned potential proposes how the ions follow a strain or a field, and directions in which it slides are pinned. That can leave one cell's modulus a fifth too high. The moduli are Voigt's averages, an upper bound. Neighbours are counted within 1.32 times the cation's usual distance to its three nearest anions, and their means are over the cations. The mean bond length averages each kind of bond's median. The formation energy is from the elements' crystals and molecules, whose runs had their own cutoff and k-meshes, with no correction. The electrons' responses are plain r²SCAN's. The spectrum is of independent electrons on a finer mesh, with the empty bands raised by HSE06's shift. Tauc's line is fitted where α is 30,000 to 200,000 per cm, and no gap is given where it ends well below the cells' lowest transitions. The index is at 633 nm, from ε∞ in a finite field, with that spectrum's dispersion.", "check_against_measurements": {"summary": "Against measurements on dense films and bulk glasses of oxides and oxynitrides, this method's mean error, and its root-mean-square error in a change, were: density 1% low and 5% (45 cases); Young's modulus 18% low and 21% (29 cases); index 1% high and 3% (34 cases); dielectric constant κ 3% low and 37% (76 cases); Tauc gap 13% low and 23% (31 cases, and 1 with no value). Over amorphous materials of all sorts, they were 1% high and 2% for 50 bond lengths, and 1% high and 13% for 53 coordination numbers. No formation energy or thermal conductivity was compared.", "properties": {"density": {"bar": "met", "least_change_taken_as_resolved": "12%"}, "Young's modulus": {"bar": "missed, with an error in a change of 21% (23% among films), against a bar of 11% and 64% for predicting no change", "least_change_taken_as_resolved": "26%"}, "refractive index": {"bar": "missed, with an error in a change of 4.1% among films, against a bar of 3.5% and 19% for predicting no change", "least_change_taken_as_resolved": "7%"}, "dielectric constant κ": {"bar": "missed, with an error in a change of 37% (45% among films), against a bar of 15% and 90% for predicting no change", "least_change_taken_as_resolved": "45%"}, "Tauc gap": {"bar": "missed, with an error in a change of 23%, against a bar of 9% and 39% for predicting no change", "least_change_taken_as_resolved": "26%"}, "mean bond length": {"bar": "missed, with an error in a change of 2.7% among films, against a bar of 2% and 22% for predicting no change", "least_change_taken_as_resolved": "4%"}, "mean coordination number": {"bar": "missed, with an error in a change of 13% (15% among films), against a bar of 10% and 69% for predicting no change", "least_change_taken_as_resolved": "17%"}}}, "density_g_per_cm3": {"mean": 2.631, "standard_error": 0.027, "cells": 6}, "youngs_modulus_gpa": {"mean": 64.483, "standard_error": 4.898, "cells": 6}, "refractive_index": {"mean": 1.541, "standard_error": 0.009, "cells": 4}, "static_dielectric_constant": {"mean": 7.265, "standard_error": 0.532, "cells": 4}, "tauc_gap_ev": {"mean": 5.409, "standard_error": 0.118, "cells": 4}, "mean_coordination": {"mean": 4.635, "standard_error": 0.073, "cells": 6}, "mean_bond_length_angstrom": {"mean": 2.043, "standard_error": 0.025, "cells": 6}, "formation_energy_ev_per_atom": {"mean": -2.857, "standard_error": 0.008, "cells": 6}, "reuss_lower_bound_on_youngs_modulus_gpa": 56.882, "neighbours": {"K": {"O": {"number": 7.75, "median_distance_angstrom": 2.976}}, "Mg": {"O": {"number": 4.529, "median_distance_angstrom": 2.002}}, "O": {"K": {"number": 0.695, "median_distance_angstrom": 2.976}, "Mg": {"number": 0.863, "median_distance_angstrom": 2.002}, "Si": {"number": 1.445, "median_distance_angstrom": 1.628}, "Zn": {"number": 0.165, "median_distance_angstrom": 1.961}}, "Si": {"O": {"number": 4.0, "median_distance_angstrom": 1.628}}, "Zn": {"O": {"number": 3.933, "median_distance_angstrom": 1.961}}}, "spectrum": {"note": "Near and below the gap it includes the defect states that so fast a quench leaves.", "photon_energy_ev": [4.4, 4.9, 5.4, 5.9, 6.4, 6.9, 7.4, 7.9, 8.4], "epsilon_2": [0.0, 0.002, 0.01, 0.048, 0.129, 0.232, 0.358, 0.503, 0.674]}, "notes_on_the_results": {"remarks": ["HSE06's highest filled and lowest empty levels at Γ, which may be a defect's, lie 4.83, 4.70, 5.24, 5.26 eV apart in the cells. It puts the six levels on each side of the gap 1.15 eV further apart, on average, than r²SCAN does.", "Tauc's line is fitted to the cells' mean r²SCAN spectrum of independent electrons, raised by that much, where α is 30,000 to 200,000 cm⁻¹. α first reaches 10,000 cm⁻¹ at 6.00 eV and 100,000 cm⁻¹ at 7.65 eV.", "The cells' own indices are 1.548, 1.540, 1.559, 1.515, and those cells' mean density is 2.616 g/cm³."]}, "run_times": ["melt and quench on the learned potential PET-MAD-S 1.6 (with VASP's single points, to correct its pressure), 6 runs (99 to 101 atoms): 7,254 to 8,205 s each on 4 vCPUs (AMD EPYC).", "r²SCAN+rVV10 relaxation in VASP, 6 runs (99 to 101 atoms): 400 to 2,045 s each on 16 vCPUs (AMD EPYC, Intel Xeon).", "r²SCAN response to a field in VASP, 4 runs (99 to 101 atoms): 1,188 to 1,628 s each on 16 vCPUs (AMD EPYC).", "r²SCAN+rVV10 force constants in VASP, 4 runs (99 to 101 atoms): 647 to 1,014 s each on 16 vCPUs (AMD EPYC).", "r²SCAN+rVV10 elastic constants in VASP, 6 runs (99 to 101 atoms): 1,446 to 2,156 s each on 16 vCPUs (AMD EPYC, Intel Xeon).", "HSE06 levels in VASP, 4 runs (99 to 101 atoms): 175 to 225 s each on 16 vCPUs (AMD EPYC).", "r²SCAN optical spectrum in VASP, 4 runs (99 to 101 atoms): 608 to 1,052 s each on 16 vCPUs (AMD EPYC)."]}